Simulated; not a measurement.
{"formula": "Ti4Mn3Cu", "space_group": "Pmmm", "property": "relaxed structure and formation energy", "method": {"name": "r²SCAN", "program": "dft", "known_error": "On magnetic metals in our tests, it missed measured formation enthalpies by 0.08 eV per atom and volumes by 2% on average. Its competing phases and elements may have used any of our builds. Put on one zero, their energies agreed within 0.13 meV per atom in nine of ten, but about one magnetic run in fifty ended in another state."}, "notes": ["A learned potential took the relaxation's first steps, and DFT finished it. No distortion of lower symmetry was looked for, except any that an order of spins or orbitals brings, so the crystal may be unstable against one.", "The hull is built from a list of measured and predicted phases of these elements, in the same method. Most of those were relaxed by a learned potential and then loosely by DFT, which in a few left the potential's cell as it was.", "In our tests the cohesive energies of 22 transition metals missed by 0.4 eV per atom on average, and a compound carries its elements' errors in proportion.", "The states at the Fermi level are averaged over about 0.1 eV.", "A label such as Ti1 counts that element's sites, in the structure's order.", "The formation energy is relative to ω-Ti (lower in r²SCAN than its usual form), antiferromagnetic δ-Mn (lower in r²SCAN than its usual form) and fcc Cu.", "r²SCAN can give a metal moments that are too large, or that the real one lacks, and can choose the wrong order."], "caution": "Some of these results are doubtful; see the notes after them.", "structure": {"cell": {"a": 3.038, "b": 4.372, "c": 8.729}, "sites": [["Ti", "1a", 0, 0, 0], ["Ti", "1c", 0, 0, 0.5], ["Ti", "2r", 0, 0.5, 0.2523], ["Mn", "1f", 0.5, 0.5, 0], ["Mn", "2s", 0.5, 0, 0.243], ["Cu", "1h", 0.5, 0.5, 0.5]], "relaxed_in": "r²SCAN", "before_relaxation": {"source": "a calculated one from the Alexandria database", "space_group": "Pmmm", "cell": {"a": 3.021, "b": 4.288, "c": 8.33}, "sites": [["Ti", "1a", 0, 0, 0], ["Ti", "1c", 0, 0, 0.5], ["Ti", "2r", 0, 0.5, 0.2371], ["Mn", "1f", 0.5, 0.5, 0], ["Mn", "2s", 0.5, 0, 0.2552], ["Cu", "1h", 0.5, 0.5, 0.5]]}}, "values": {"formation_energy_eV_per_atom": -0.106, "energy_above_hull_meV_per_atom": 27, "cohesive_energy_eV_per_atom": 4.15, "band_gap_eV": 0.0, "states_at_fermi_level_per_eV_per_atom": 1.0, "unenhanced_sommerfeld_coefficient_mJ_per_K2_per_mol_of_atoms": 2.36, "density_g_per_cm3": 6.01, "volume_Å3_per_atom": 14.49, "magnetic_order": "ferrimagnetic", "kind_of_order_is_decided_in_this_method": true, "net_moment_μB_per_formula_unit": 3.11, "dimensions_of_bonding": 3, "is_polar": false, "nearest_neighbours_Å": {"Ti–Mn": 2.61, "Ti–Cu": 2.64}, "neighbours": {"Ti1": "8 Mn (4 at 2.61 and 4 at 2.66 Å) and 6 Ti (2 at 3.04 and 4 at 3.10 Å)", "Ti2": "4 Cu at 2.66 Å, 4 Mn at 2.71 Å and 6 Ti (2 at 3.04 and 4 at 3.07 Å)", "Ti3": "2 Cu at 2.64 Å, 6 Mn (4 at 2.66 and 2 at 2.68 Å) and 6 Ti (2 at 3.04, 2 at 3.07 and 2 at 3.10 Å)", "Mn1": "8 Ti (4 at 2.66 and 4 at 2.68 Å) and 6 Mn (2 at 3.04 and 4 at 3.05 Å)", "Mn2": "8 Ti (2 at 2.61, 4 at 2.66 and 2 at 2.71 Å), 4 Mn (2 at 3.04 and 2 at 3.05 Å) and 2 Cu at 3.13 Å", "Cu": "8 Ti (4 at 2.64 and 4 at 2.66 Å), 2 Cu at 3.04 Å and 4 Mn at 3.13 Å"}, "lowest_mixture_of_other_formulas": [{"formula": "TiMn", "space_group": "Pm-3m", "share_of_atoms": 0.667, "formation_energy_eV_per_atom": -0.124, "structure_is_by_analogy": true}, {"formula": "Ti2MnCu2", "space_group": "I4/mmm", "share_of_atoms": 0.208, "formation_energy_eV_per_atom": -0.175, "structure_is_from": "our own calculations"}, {"formula": "Ti2Cu", "space_group": "I4/mmm", "share_of_atoms": 0.125, "formation_energy_eV_per_atom": -0.117, "structure_is_from": "the Materials Project"}], "energy_above_that_mixture_meV_per_atom": 27}, "notes_on_the_results": {"notes": ["Another structure of this formula, one built by analogy with a form of Ti₄Re₃Cu, in space group P4/mmm, lies 18 meV per atom below the crystal. That structure has a formation energy of −0.124 eV per atom and 13.8 Å³ per atom, and is listed with 8 atoms in its primitive cell. On its own mesh of k-points, that structure's gap is zero in r²SCAN."]}, "run_times": {"relaxation_and_ground_state": ["The learned potential PET-OMat, first guess at the structure, which DFT may not use (8 atoms): 8 s on 4 vCPUs (Intel Xeon).", "r²SCAN single point, 3 runs (8 atoms, spin-polarised): from 55 s (80 k-points) to 64 s (240 k-points, light settings) on 4 vCPUs (Intel Xeon), summing to 3.0 min.", "r²SCAN single point, 7 runs (16 atoms, spin-polarised, light settings): from 72 s (144 k-points) to 5.1 min (140 k-points) on 16 vCPUs (Intel Xeon), summing to 20 min.", "r²SCAN relaxation, 4 runs: from 9 s (8 atoms, 324 k-points, 7 steps) to 51 s (8 atoms, 704 k-points, spin-polarised, 6 steps) on 16 vCPUs (Intel Xeon), summing to 2.2 min.", "r²SCAN single point, 19 runs: from 10 s (8 atoms, 288 k-points, spin-polarised, light settings) to 4.9 min (16 atoms, 128 k-points, spin-polarised, light settings) on 4 vCPUs (Intel Xeon), summing to 21 min.", "r²SCAN single point, 8 runs (spin-polarised): from 26 s (8 atoms, 704 k-points) to 58 s (16 atoms, 144 k-points, light settings) on 16 vCPUs (Intel Xeon), summing to 6.0 min.", "r²SCAN relaxation, 2 runs (16 atoms, 180 k-points, spin-polarised, 12 steps): 5.0 to 5.3 min each on 16 vCPUs (Intel Xeon).", "r²SCAN single point with band energies (8 atoms, 704 k-points, bands at 336 k-points, spin-polarised): 16 s on 16 vCPUs (Intel Xeon).", "Together these used 12 vCPU-hours."]}}